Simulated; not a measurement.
{"formula": "Cu3Te2S", "space_group": "Cmcm", "property": "optical response and colour of a metal", "method": {"name": "r²SCAN", "program": "dft", "known_error": "In our tests on 21 metals, its reflectance near 633 nm missed the measured one by 4 percentage points in the median, but by 19 to 28 in copper, TiN and AuAl₂, and in an earlier test by 38 in VN."}, "notes": ["The spectrum is that of independent particles, without local fields or spin–orbit coupling. The free electrons' damping isn't calculated, but taken as 0.1 eV. The transitions between bands are smeared by 0.1 eV, and their lifetimes, which would smooth peaks and dips, are left out.", "r²SCAN puts the filled d bands of Cu too high, so any transitions from them begin too low, in a true metal by some tenths of an eV.", "The lowest plasmon is taken as the first energy at which ε₁ rises through zero with an ε₂ under 2, or under 5 if that zero is sharp. The strongest peak of energy loss can lie far higher. Over 8 eV ε₁ often grazes zero, so the plasmon can be many eV wide, and another zero could have counted. Its energy hasn't been tested against measurement."], "structure": {"cell": {"a": 3.981, "b": 7.196, "c": 17.977}, "sites": [["Cu", "4c", 0, 0.0813, 0.25], ["Cu", "8f", 0, 0.1473, 0.63], ["Te", "8f", 0, 0.4784, 0.5765], ["S", "4c", 0, 0.7553, 0.25]], "relaxed_in": "r²SCAN", "starting_structure": "a calculated one, made by putting other elements into a structure from the Materials Project or the Crystallography Open Database and relaxing it with the learned potential PET-OMat"}, "values": {"unscreened_plasma_energy_of_free_electrons_eV": 3.05, "least_unscreened_plasma_energy_over_polarisations_eV": 1.68, "polarisation_of_plasmon_and_onset": "along a", "lowest_plasmon_eV": 16.59, "interband_onset_eV": null, "reflectance_percent": {"450 nm": 24, "550 nm": 30, "633 nm": 36, "650 nm": 36}, "permittivity_at_633_nm": {"ε1": 5.6, "ε2": 13}, "dip_in_reflectance": {"wavelength_nm": 440, "reflectance_percent": 24}, "interband_ε2": {"0.5 eV": 27, "0.75 eV": 13, "1 eV": 8.5, "1.25 eV": 7.2, "1.5 eV": 6.7, "2 eV": 13, "3 eV": 4.5, "5 eV": 9.1}, "colour_CIELAB": {"L*": 63, "a*": 3, "b*": 9, "C*": 10}, "sunlight_absorbed_by_an_opaque_piece_percent": 59, "daylight_through_a_10_nm_film_percent": 56, "width_of_hyperbolic_range_eV": 0.46, "absorption_of_a_small_sphere_in_water_um2_per_um3": {"400 to 700 nm": 16, "700 to 1350 nm": 14}, "mean_interband_ε2_from_800_to_2500_nm": 11}, "ground_state": {"method": "r²SCAN", "program": "dft", "energy_above_hull_meV_per_atom": 12, "magnetic_order": "none"}, "notes_on_the_results": {"notes": ["A reflectance is a flat surface's at normal incidence, and the colour is that of its mirror reflection in daylight. They and ε are means over polarisations. The film is free-standing, and the sunlight is AM1.5G. The sphere is far smaller than the wavelength, and a value for a range is a mean over photon energy. The dip is the lowest clear local minimum from 390 to 750 nm, and its place is only rough.", "The crystal is so anisotropic that the film is calculated from the whole tensor of ε, and not from its mean. The film's value is the daylight that passes through flat grains which are much wider than the wavelength, averaged over all their orientations, for unpolarised light that falls face on. A single crystal 10 nm thick would pass 42 to 70%, depending on its orientation. A film whose grains are far smaller than its thickness would pass 50%, by Bruggeman's effective medium. We haven't tested either model of the grains against a measured film, and grains of a size between them can give a value outside both.", "The free electrons' plasma energy is 3.05 eV (4.1 along a, 2.9 along b and 1.7 along c). The plasmon is given for light polarised along a, where the crystal conducts best. That polarisation's ε₁ first rises through zero at 1.90 eV, but with an ε₂ of 2.7 that is too damped to count as a plasmon. With such a loss a zero counts only if its width is under a fifth of its energy, and this one's width is 0.56 eV. The lowest zero that is sharp, or has little loss, is the plasmon at 16.59 eV.", "Up to 8 eV, the mean ε₂ of the transitions between bands has local peaks of 13 at 2.0 eV and 9.5 at 4.6 eV. For light polarised along a, the ε₂ of the transitions between bands is already over 1 at 0.3 eV, the lowest energy that is looked at, so no onset is given. A clear window, in which it stays under 1 just above the plasmon, is looked for only where the plasmon lies under 5 eV.", "At 633 nm, by axis, ε is 0.52 + 2.6i along a, 2.6 + 8.2i along b and 14 + 27i along c. Depending on the polarisation, it reflects 18% along a, 34% along b and 54% along c, a contrast of 36 points.", "Between 0.5 and 5 eV, a small sphere of it in water absorbs with its most prominent peak at 1.48 eV, where its cross-section for each volume is 20 μm² per μm³ and ε is −3.0 + 3.9i for the polarisation that absorbs most. By 5 eV that cross-section has risen further, to 39. The sphere's plasmon needs ε₁ near −3.5 and a small ε₂.", "From 0.94 eV to 1.40 eV the crystal is hyperbolic: ε₁ is negative for one polarisation and positive for another, and in both larger in size than ε₂. The loss matters least at 1.24 eV, where ε is −7.6 + 4.8i along a, −0.99 + 9.0i along b and 15 + 9.2i along c. Its lower end is set by the positive ε₁, and just beyond it ε is 8.7 + 9.2i along c. Its upper end is set by the negative ε₁, and just beyond it ε is −4.0 + 4.0i along a."]}, "run_times": {"this_property": ["r²SCAN single point with independent-particle optics (12 atoms, 288 k-points, 170 bands, k·p interpolation between the k-points): 2.7 min on 4 vCPUs (AMD EPYC)."]}}